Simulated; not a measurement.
{"title": "Later ligand exchange, on β-Si₃N₄(0001) with 6.0 NH₂ and 6.0 NH per nm²: first GaMe₃ binds at N–H and loses Me as CH₄; and in this step the grafted group loses Me as CH₄ to another N–H", "sort": "later ligand exchange", "process": "Steps of this sort occur in a precursor's half-cycle of atomic layer deposition. These molecules and this surface are one of many combinations that were calculated for comparison, and need not be a working process.", "equation": "N–H* + N–GaMe₂* → (N)₂GaMe* + CH₄", "notation": "A star marks what is bound to the surface. The atoms before a grafted atom count the surface's hydrogens that its ligands have taken, and it may be bonded to more. Me is methyl.", "surface": "β-Si₃N₄(0001) with 6.0 NH₂ and 6.0 NH per nm², carrying the product of N–H* + GaMe₃ → N–GaMe₂* + CH₄. Its Ga atom is bonded to one N and one NH₂ of the face's own", "molecules": ["GaMe₃, trimethylgallium (TMGa)", "CH₄, methane"], "series": [{"series": "on several surfaces: first GaMe₃ binds at X–H and loses Me as CH₄; and in this step the grafted group loses Me as CH₄ to another X–H", "what_changes": "the surface", "here": "β-Si₃N₄(0001) with 6.0 NH₂ and 6.0 NH per nm²"}, {"series": "on β-Si₃N₄(0001) with 6.0 NH₂ and 6.0 NH per nm²: first MMe₃ binds at N–H and loses Me as CH₄; and in this step the grafted group loses Me as CH₄ to another N–H", "what_changes": "the central atom M", "here": "Ga"}, {"series": "on β-Si₃N₄(0001) with 6.0 NH₂ and 6.0 NH per nm²: GaMe₃ loses one Me after another, the first as it arrives from the gas", "what_changes": "the number of ligands already lost", "here": 1}], "method": {"slab": "The slab was cut from the bulk crystal, with five atomic planes. Its lowest layers are held at the bulk's places, and their cut bonds are capped with H. Its top was annealed with the learned potential PET-MAD-S 1.6, and r²SCAN+rVV10 then chose among several forms. The cell has r²SCAN+rVV10's own lattice constants. The crystal's own narrow channels run straight through the slab, to its held back. For this record DFT relaxed all but the 60 held atoms of the slab's 167 (GaSi₄₅C₂H₅₀N₆₉), in a periodic cell of 13.16 by 13.16 Å at 120° (1.50 nm²) that is 25 Å high. Any DFT that went into making the slab beforehand, as for its lattice constants, was done in our DFT code, another plane-wave PAW code.", "dft": "Plane-wave PAW DFT in VASP 6.6.1, with a cutoff of 500 eV, the Γ point alone, Gaussian smearing of 0.01 eV and a dipole correction. Each gas is one molecule in a box, at the same cutoff. The PAW datasets are VASP's C_GW_new, Ga_d, H_GW, N_GW_new and Si, whose projectors are applied in real space on slabs. Structures were converged on r²SCAN+rVV10's own forces, to 0.03 eV/Å unless a doubt says otherwise, by our optimiser, in which a learned potential only chooses the next point. Each energy is then a single point from a fresh start, with its total moment held at a whole number. Where a closed shell on a slab had orbitals that polarise easily, or a narrow gap, a start with opposed moments was tried too, and a triplet if that won, if the gap was narrow or, in r²SCAN+rVV10, if one atom had filled and empty levels close together. A molecule with a small gap was tried at other total moments. Other methods began from r²SCAN+rVV10's moments, and on a slab kept an open shell's total. The lowest state is given, and that search can miss a lower one. The values in HSE06-D3(BJ), rev-vdW-DF2 and RPBE are such single points on r²SCAN+rVV10's structures, and not those methods' own minima or saddles. RPBE has no dispersion term, so can put a state that dispersion binds, as it does a large adsorbed molecule, far too high. Short launches in RPBE start each run, seed its spins, and print the charges of r²SCAN+rVV10's orbitals, which they then hold still. Their energies and forces, of which VASP can warn, aren't used.", "search": "Paths were searched with the potential PET-MAD (PET-MAD-S 1.6, learned from r²SCAN without spin), with D3(BJ) added. From 12 choices of reacting atoms it relaxed 213 poses with the bonds half made, tried to climb from 32 of them to saddles, and drove the bonds from 20 other starts, and found 41 paths, repeats included. The choices were of these sorts: at an NH₂ bonded to one Ga and one Si, with that group's own hydrogen; at an NH₂ bonded to one Si, with that group's own hydrogen; at an NH bonded to two Si, with that group's own hydrogen; at an NH₂ bonded to one Ga and one Si, with the proton of a neighbour, an NH bonded to two Si; at an NH bonded to two Si, with the proton of a neighbour, an NH₂ bonded to one Si. A second learned potential made 159 further searches for saddles. 3 of the lowest paths were then tried in DFT. The record gives one that runs downhill from the gas if there is one, and otherwise the lowest, preferring those without side reactions. Each saddle has a negative curvature in DFT, and was followed down on both sides. A lower path, or another reaction altogether, may exist.", "clusters": "A value “on a cluster” is the slab's in HSE06-D3(BJ), plus the named method's less HSE06-D3(BJ)'s on C2H20GaN5Si3, which is cut from each structure around the reacting atoms, with H on its 8 cut bonds. A gas is its own cluster. Those runs are PySCF's, all-electron and scalar-relativistic (X2C), with density fitting and no counterpoise correction. The functionals are in x2c-TZVPPall with added diffuse functions, and the VV10 and rVV10 terms are evaluated on densities that were converged without them. Whatever the cluster leaves out, such as most of a molecule's binding by dispersion, stays the hybrid's. As a test of the cut, the change from r²SCAN+rVV10 to HSE06-D3(BJ) in the barrier differs by 0.02 eV between cluster and slab, or 1% of that value. In six other cases, ωB97M-V's values on a cluster lay a mean 0.07 eV (6%) from its values on the whole slab in our DFT code, mostly binding more, and 0.19 eV (25%) for one adsorption.", "zero_point_terms": "They are harmonic, from the vibrations of 17 atoms at and around the reacting bonds, with all the others held. Each is for r²SCAN+rVV10's own states, and needn't suit a method whose value is between others. DFT's are from central differences of 0.03 Å, which soften the turning of an X–H, so that a free H₂'s or HF's reads up to about 200i cm⁻¹. "}, "known_errors": ["This sort of step missed our check against measurements. Against 4 measured apparent activation energies, of silanes with silica's OH and of water with Al–CH₃, with zero-point terms added, r²SCAN+rVV10 was off by 0.27 eV on average (31% of their mean size), and too low in 2. On the same structures the error was 0.26 eV (30%) in HSE06-D3(BJ), 0.28 eV (33%) in rev-vdW-DF2, 0.48 eV (56%) in RPBE. Of 5 differences over 0.3 eV between those cases, r²SCAN+rVV10 had the right sign in 3, and was off by 0.45 eV (55%) on average. One reference was measured in supercritical CO₂, and one is our slope through two measured rates. No barrier of a metal precursor, or on a nitride, was checked. As a rough test of energies, one molecule's ligand exchanges in r²SCAN+rVV10 released this share of a whole cycle's measured heat, which includes the film's condensation: 72% for Al₂O₃. These checks, and any counts of repeated searches, are from calculations in our DFT code, another code. On our DFT code's structures for 81 cases, VASP's barriers and energies differed from that code's by a mean 0.016 eV in r²SCAN+rVV10 (1.4% of their mean size), by 0.009 eV or less in HSE06-D3(BJ) and RPBE (under 1%), and by 0.031 eV in rev-vdW-DF2 (3%). In the 38 quickest of 64 cases that were repeated whole, r²SCAN+rVV10's values differed by a median 0.013 eV (1%). But three of those searches ended with another path or site, and had values up to fourfold, or 1.5 eV, apart.", "In 97 random steps of this kind, searched with one potential, a second search with twice the tries found a path more than 0.1 eV lower, or one with no barrier, in 16, where barriers averaged 0.9 eV. Three slower ones hadn't ended, and neither search can find a mechanism that wasn't among its routes.", "In our DFT code, a finer k-mesh moved barriers and reaction energies by under 0.01 eV on average (under 1%), and by 0.17 eV at most.", "Energies are electronic ones, extrapolated to no smearing, with no zero-point, thermal or entropy terms and no spin–orbit coupling. They hold for this slab and coverage, and the slab's size wasn't varied for this case."], "doubts": ["Some of these results are doubtful; see the notes after them."], "reacting_bonds": {"site_and_mechanism": "at an NH₂ bonded to one Si, with that group's own hydrogen", "bonds_to_form": ["H155–C160", "Ga159–N152"], "bonds_to_break": ["N152–H155", "Ga159–C160"]}, "outcome": "One saddle was found on the path.", "values": [{"quantity": "barrier", "definition": "The energy of the saddle less that of the surface before the step.", "eV": {"r²SCAN+rVV10": 1.35, "HSE06-D3(BJ)": 1.42, "rev-vdW-DF2": 1.29, "RPBE": 1.22, "ωB97M-V on a cluster": 1.55}, "agreement": "The slab's 3 methods with dispersion span 0.13 eV, or 10% of r²SCAN+rVV10's value.", "zero_point_term_to_add_eV": {"r²SCAN+rVV10": -0.16}}, {"quantity": "reverse barrier", "definition": "The energy of the saddle less that of the path's end.", "eV": {"r²SCAN+rVV10": 1.94, "HSE06-D3(BJ)": 2.01, "rev-vdW-DF2": 1.95, "RPBE": 2.36, "ωB97M-V on a cluster": 2.14}, "agreement": "The slab's 3 methods with dispersion span 0.07 eV, or 4% of r²SCAN+rVV10's value.", "zero_point_term_to_add_eV": {"r²SCAN+rVV10": -0.07}}, {"quantity": "reaction energy", "definition": "The energy of the products apart less that of the surface before the step. It's negative where the step releases energy. The surface after was relaxed from this path's end, and may not be in its lowest form.", "eV": {"r²SCAN+rVV10": -0.44, "HSE06-D3(BJ)": -0.44, "rev-vdW-DF2": -0.53, "RPBE": -1.23, "ωB97M-V on a cluster": -0.44}, "agreement": "The slab's 3 methods with dispersion agree on the sign, and span 0.09 eV, or 20% of r²SCAN+rVV10's value. RPBE, without dispersion, has the same sign as r²SCAN+rVV10.", "zero_point_term_to_add_eV": {"r²SCAN+rVV10": -0.11}}, {"quantity": "reaction energy before anything leaves", "definition": "The energy of the path's end less that of the surface before the step.", "eV": {"r²SCAN+rVV10": -0.59, "HSE06-D3(BJ)": -0.6, "rev-vdW-DF2": -0.66, "RPBE": -1.15, "ωB97M-V on a cluster": -0.59}, "agreement": "The slab's 3 methods with dispersion agree on the sign, and span 0.07 eV, or 12% of r²SCAN+rVV10's value. RPBE, without dispersion, has the same sign as r²SCAN+rVV10.", "zero_point_term_to_add_eV": {"r²SCAN+rVV10": -0.09}}, {"quantity": "desorption energy of what leaves", "definition": "The energy of the products apart less that of the path's end. It includes the surface's relaxation afterwards, and no barrier to it was searched for.", "eV": {"r²SCAN+rVV10": 0.15, "HSE06-D3(BJ)": 0.15, "rev-vdW-DF2": 0.13, "RPBE": -0.08, "ωB97M-V on a cluster": 0.15}, "agreement": "The slab's 3 methods with dispersion agree on the sign, and span 0.02 eV, or 13% of r²SCAN+rVV10's value. RPBE, without dispersion, has the opposite sign to r²SCAN+rVV10.", "zero_point_term_to_add_eV": {"r²SCAN+rVV10": -0.02}}], "rate_constants": {"about": "log₁₀ of rates in s⁻¹ over one saddle at one site, by harmonic transition-state theory. Each takes its method's energies, and r²SCAN+rVV10's quantum vibrations of the atoms that the zero-point terms cover, with those under 50 cm⁻¹ raised to that. The spread is that of the methods with dispersion. It isn't the whole error, since tunnelling, other paths, anharmonic motion and the other atoms' entropy are left out. None is given where a barrier is too low for the theory, or from a molecule that the method binds by under 3kT. They haven't been checked against measurements, and aren't rates of growth or etching.", "tables": [{"of": "From the surface before the step over the saddle.", "rates": [{"celsius": 100, "log10_per_second": {"r²SCAN+rVV10": -3.1, "HSE06-D3(BJ)": -4.0, "rev-vdW-DF2": -2.3, "RPBE": -1.3, "ωB97M-V on a cluster": -5.8}, "spread_in_decades": 3.5}, {"celsius": 200, "log10_per_second": {"r²SCAN+rVV10": 0.4, "HSE06-D3(BJ)": -0.3, "rev-vdW-DF2": 1.1, "RPBE": 1.8, "ωB97M-V on a cluster": -1.7}, "spread_in_decades": 2.8}, {"celsius": 300, "log10_per_second": {"r²SCAN+rVV10": 2.7, "HSE06-D3(BJ)": 2.1, "rev-vdW-DF2": 3.2, "RPBE": 3.9, "ωB97M-V on a cluster": 0.9}, "spread_in_decades": 2.3}, {"celsius": 400, "log10_per_second": {"r²SCAN+rVV10": 4.3, "HSE06-D3(BJ)": 3.8, "rev-vdW-DF2": 4.8, "RPBE": 5.3, "ωB97M-V on a cluster": 2.8}, "spread_in_decades": 2.0}]}, {"of": "Backwards from the path's end over the saddle. The molecule can desorb instead, so this doesn't rank gases by how readily they react.", "rates": [{"celsius": 100, "log10_per_second": {"r²SCAN+rVV10": -14.8, "HSE06-D3(BJ)": -15.8, "rev-vdW-DF2": -14.9, "RPBE": null, "ωB97M-V on a cluster": -17.4}, "spread_in_decades": 2.6}, {"celsius": 200, "log10_per_second": {"r²SCAN+rVV10": -9.6, "HSE06-D3(BJ)": -10.4, "rev-vdW-DF2": null, "RPBE": null, "ωB97M-V on a cluster": null}}]}]}, "notes": ["A separate search over sites and conformers found no product of this equation alone that lies more than 0.05 eV below this path's.", "HSE06-D3(BJ)'s exact exchange is on VASP's coarser grid (PRECFOCK = Fast). "], "states": {"about": "All of these are r²SCAN+rVV10's, unless a key names another method. An atom's number is its place in the cell, and a bonded neighbour is any atom within about 1.3 times the sum of the covalent radii, which at a saddle can be a mere contact. Energies count from the surface before the step, with any arriving gas far away. An imaginary wavenumber is from DFT's curvature along a direction that the optimiser's model gave, so its size is roughly a lower limit. A slab's gap and edges are those of the whole thin slab at its k-points, surface states and underside included, so they aren't the material's own. Where a molecule has no bound empty level, its LUMO is a state of its box. The dipole is the whole cell's, and is positive where its positive end is on top. Bader's charges are from VASP's smooth valence density, in basins that critic2 found, and in tests lay up to 0.23 e from those of our DFT code (about 6% of Si's, and 10% of H's). ", "in_order": [{"state": "the surface before the step", "is": "a minimum", "energy_eV": 0.0, "lengths_Å": {"H155–C160": 3.27, "Ga159–N152": 3.09, "N152–H155": 1.01, "Ga159–C160": 2.01}, "bonded_neighbours_Å": {"N152": "H158 1.01, H155 1.01, Si93 1.71", "H155": "N152 1.01", "Ga159": "N101 1.97, N133 2.07, C164 1.99, C160 2.01", "C160": "H161 1.09, H163 1.10, H162 1.10, Ga159 2.01"}, "bader_charges_e": {"N152": -1.67, "H155": 0.44, "Ga159": 1.43, "C160": -0.32}, "gap_eV": {"r²SCAN+rVV10": 3.82, "HSE06-D3(BJ)": 4.36}, "band_edges_from_the_vacuum_eV": {"r²SCAN+rVV10": {"highest_filled": -4.62, "lowest_empty": -0.79}, "HSE06-D3(BJ)": {"highest_filled": -5.21, "lowest_empty": -0.85}}, "dipole_e_Å": 0.44}, {"state": "the path's start", "is": "a minimum", "energy_eV": -0.01, "lengths_Å": {"H155–C160": 3.22, "Ga159–N152": 2.84, "N152–H155": 1.01, "Ga159–C160": 2.01}}, {"state": "the saddle", "is": "a saddle", "energy_eV": 1.35, "lengths_Å": {"H155–C160": 1.42, "Ga159–N152": 2.03, "N152–H155": 1.32, "Ga159–C160": 2.32}, "angles_deg": {"N152–H155–C160": 162, "Ga159–C160–H155": 53, "H155–N152–Ga159": 63, "C160–Ga159–N152": 77}, "imaginary_wavenumber_per_cm": 1415, "bonded_neighbours_Å": {"N152": "H158 1.02, H155 1.32, Si93 1.73, Ga159 2.03", "H155": "N152 1.32, Ga159 1.86", "Ga159": "H155 1.86, N101 1.89, N152 2.03, C164 1.96, C160 2.32", "C160": "H161 1.09, H162 1.10, H163 1.10, Ga159 2.32"}, "bader_charges_e": {"N152": -1.71, "H155": 0.37, "Ga159": 1.51, "C160": -0.35}, "gap_eV": {"r²SCAN+rVV10": 3.65, "HSE06-D3(BJ)": 4.14}, "dipole_e_Å": 0.6, "other_bonds_since_the_reactants": "N133–Ga159 parted"}, {"state": "the path's end", "is": "a minimum", "energy_eV": -0.59, "lengths_Å": {"H155–C160": 1.09, "Ga159–N152": 1.86, "N152–H155": 3.93, "Ga159–C160": 4.38}, "bonded_neighbours_Å": {"N152": "H158 1.01, Si93 1.71, Ga159 1.86", "H155": "C160 1.09", "Ga159": "N152 1.86, N101 1.88, N142 2.37, C164 1.95", "C160": "H155 1.09, H163 1.09, H162 1.09, H161 1.09"}, "bader_charges_e": {"N152": -1.76, "H155": 0.02, "Ga159": 1.54, "C160": 0.01}, "gap_eV": {"r²SCAN+rVV10": 3.59, "HSE06-D3(BJ)": 4.06}, "dipole_e_Å": 0.67, "other_bonds_since_the_reactants": "N142–Ga159 formed, and N133–Ga159 parted"}, {"state": "the surface after the step", "is": "a minimum", "lengths_Å": {"Ga159–N152": 1.86}, "bonded_neighbours_Å": {"N152": "H158 1.01, Si93 1.71, Ga159 1.86", "Ga159": "N152 1.86, N101 1.88, N142 2.38, C164 1.95"}, "bader_charges_e": {"N152": -1.76, "Ga159": 1.54}, "gap_eV": {"r²SCAN+rVV10": 3.62, "HSE06-D3(BJ)": 4.16}, "band_edges_from_the_vacuum_eV": {"r²SCAN+rVV10": {"highest_filled": -4.34, "lowest_empty": -0.71}, "HSE06-D3(BJ)": {"highest_filled": -4.92, "lowest_empty": -0.76}}, "dipole_e_Å": 0.67, "other_bonds_since_the_reactants": "N142–Ga159 formed, and N133–Ga159 parted"}, {"state": "the leaving gas", "is": "a molecule of CH₄", "lengths_Å": {"H155–C160": 1.09}, "bonded_neighbours_Å": {"H155": "C160 1.09", "C160": "H161 1.09, H163 1.09, H155 1.09, H162 1.09"}, "bader_charges_e": {"H155": 0.01, "C160": 0.07}, "homo_lumo_gap_eV": {"r²SCAN+rVV10": 9.67, "HSE06-D3(BJ)": 10.15}}]}, "structures": {"about": "Positions in Å of the reacting groups and the atoms that hold them, with the vacuum along +z. The slab is periodic in its plane, so two bonded atoms may be printed a cell apart. The minima and saddles are r²SCAN+rVV10's.", "the path's start": "Si93 7.76 9.00 13.03; N101 4.52 10.01 13.06; N133 2.01 8.92 14.39; N142 4.35 12.66 14.33; N152 6.87 9.08 14.50; H155 6.50 10.00 14.73; H158 7.33 8.68 15.31; Ga159 4.05 9.20 14.80; C160 3.74 10.46 16.34; H161 4.63 11.00 16.68; H162 3.43 9.81 17.17; H163 2.94 11.19 16.19; C164 4.58 7.57 15.79", "the saddle": "Si93 7.75 8.95 13.02; N101 4.61 10.07 13.02; N133 2.03 9.02 14.45; N142 4.27 12.64 14.37; N152 6.81 8.89 14.47; H155 6.40 9.86 15.27; H158 7.18 8.18 15.09; Ga159 4.80 9.13 14.65; C160 5.65 10.59 16.25; H161 6.17 11.55 16.14; H162 6.03 10.07 17.14; H163 4.60 10.83 16.46; C164 4.26 7.81 15.98", "the path's end": "Si93 7.72 8.97 13.04; N101 4.54 10.02 12.92; N133 1.99 8.94 14.45; N142 4.63 12.10 14.47; N152 6.74 8.99 14.45; H155 6.56 12.26 16.63; H158 7.22 8.64 15.27; Ga159 5.08 9.79 14.70; C160 6.34 13.16 17.21; H161 6.18 14.00 16.52; H162 7.17 13.39 17.88; H163 5.43 13.00 17.80; C164 4.35 9.58 16.51"}, "notes_on_the_results": {"doubts": ["The step draws N142 and N152, which are to hold Ga159, from 4.4 to 3.8 Å apart. Its energies include any strain of that, and may be far lower at a closer pair."]}, "run_times": ["search for the lowest product with the learned potential PET-MAD and D3(BJ), 2 runs (167 to 172 atoms): 480 to 1,481 s each on 16 vCPUs (AMD EPYC, Intel Xeon).", "first guesses at the step's saddles with the learned potential PET-MAD and D3(BJ), 2 runs (167 to 172 atoms): 996 to 1,197 s each on 16 vCPUs (AMD EPYC).", "relaxations with a learned potential, and not DFT, 2 runs (162 to 167 atoms): 22 to 54 s each on one shared H100.", "checks of the proposed structures with the learned potential PET-MAD and D3(BJ), 3 runs (167 to 172 atoms): 44 to 95 s each on 8 vCPUs (AMD EPYC, Intel Xeon).", "search for the step's paths with the learned potential PET-MAD and D3(BJ) (167 atoms): 5,407 s on 16 vCPUs (Intel Xeon).", "searches for saddles and their ends with a learned potential, and not DFT, 3 runs (167 atoms): 24 to 328 s each on one shared H100.", "single points of a molecule or a capped cluster in HSE06-D3(BJ), ωB97M-V, r²SCAN+rVV10, in a triple-zeta basis, in PySCF, 4 runs (26 to 31 atoms): 194 to 270 s each on 16 vCPUs (AMD EPYC, Intel Xeon).", "single points of a molecule or a capped cluster in HSE06-D3(BJ), ωB97M-V, r²SCAN+rVV10, in a triple-zeta basis, in PySCF (5 atoms): 12 s on 8 vCPUs (Intel Xeon)."]}